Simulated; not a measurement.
{"formula": "ScAlIrO6", "space_group": "P-31c", "property": "band gap and magnetic moments under pressure", "method": {"name": "r²SCAN, from cells of slightly less and more volume with the shape and atoms relaxed, at 0 K", "program": "dft", "known_error": "In our tests of r²SCAN on nine mostly stiff crystals without moments, the gap's dE/d ln V was on average 1.0 eV from the measured one and its dE/dP 7 meV per GPa, though a soft crystal's error per GPa can be many times that, and those tests say nothing of a magnet's slopes."}, "notes": ["The slopes leave out spin–orbit coupling, which can change them.", "The remaining notes are on the crystal's structure and ground state.", "With spin–orbit coupling a gap in r²SCAN is usually too narrow, so it needn't be nearer the real one than the gap without.", "The magnetic orders were compared without spin–orbit coupling, which is strong on Ir, and can change which is lowest.", "r²SCAN can choose the wrong magnetic order, or give one to a crystal that really has none."], "caution": "Some of these results are doubtful; see the notes after them.", "structure": {"cell": {"a": 4.949, "c": 9.062}, "sites": [["Sc", "2b", 0, 0, 0], ["Al", "2c", "1/3", "2/3", 0.25], ["Ir", "2d", "2/3", "1/3", 0.25], ["O", "12i", 0.005, 0.3534, 0.1365]], "relaxed_in": "r²SCAN", "starting_structure": "a calculated one from the Alexandria database"}, "values": {"gap_slope_with_pressure_meV_per_GPa": -4.9, "gap_slope_with_log_volume_eV": 0.89, "least_direct_gap_slope_with_log_volume_eV": 0.89, "log_moment_slope_with_log_volume": 0.21, "hydrostatic_bulk_modulus_GPa": 182}, "ground_state": {"method": "r²SCAN", "program": "dft", "energy_above_hull_meV_per_atom": 56, "band_gap_eV": 0.66, "band_gap_with_spin_orbit_eV": 0.51, "magnetic_order": "antiferromagnetic", "kind_of_order_is_decided_in_this_method": false}, "notes_on_the_results": {"notes": ["With 2% less and more volume (steps of 0.02 in ln V), and the shape and atoms relaxed, in the same magnetic order, the pressure changes by +3.79 and −3.47 GPa, which is a bulk modulus of 182 GPa. Each 1% of volume changes a by 0.22% and c by 0.56%.", "The r²SCAN gap changes by −18 meV when squeezed and by +18 meV when stretched, so dE/d ln V is 0.89 eV and dE/dP is −4.9 meV per GPa.", "The least direct gap changes by −18 meV when squeezed and by +18 meV when stretched, so its dE/d ln V is 0.89 eV and its dE/dP is −4.9 meV per GPa.", "The integral of the spin density's size, which is 0.30 μB per atom, changes by −0.43% when squeezed and by +0.42% when stretched, so d ln m/d ln V is 0.21.", "A slope of under 1 eV in the volume is within the method's error, so even its sign is unsure.", "The remaining notes are on the crystal's structure and ground state.", "The magnetic order is undecided, since the states that were compared may fill their orbitals differently.", "The ground state's band edges weren't searched for again with spin–orbit coupling, so its gap with that may be too wide.", "Without a U, the gap in r²SCAN of a compound with moments on an open d shell can be several times too narrow."]}, "run_times": {"this_property": ["r²SCAN relaxation in a fixed cell, 7 runs (72 atoms, 54 k-points, spin-polarised): from 1.8 min (2 steps) to 4.8 min (5 steps) on 16 vCPUs (AMD EPYC), summing to 23 min.", "r²SCAN single point with band energies, 3 runs (72 atoms, 54 k-points, bands at 50 k-points, spin-polarised): 2.1 min each on 16 vCPUs (AMD EPYC), summing to 6.3 min.", "Together these used 7.7 vCPU-hours."]}}